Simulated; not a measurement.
{"formula": "VO2", "space_group": "Pmma", "property": "core-level shift in X-ray photoemission", "of": {"line": "O 1s", "reference": "IrO₂, in space group 136"}, "method": {"name": "r²SCAN without a U or spin–orbit coupling, with a core electron lifted to the Fermi level on one atom in a supercell of 96 atoms, and the valence electrons relaxed (ΔSCF). Our own script subtracts the reference crystal's result", "program": "VASP 6.6.1", "known_error": "Our only tests on magnets were ten lines of Fe, Co, Ni, NiO, Co₃Sn₂S₂, CuBi₂O₄ and VN (to which r²SCAN gives moments), of which divalent Cu's lay 1.5 eV below the measured one, and the others from 0.7 below to 0.4 above, while in ionic oxides without moments most lines were about 1 eV too high."}, "notes": ["The spins were started in the crystal's ferromagnetic order, but without its U. The reference, IrO₂, is calculated with no moments allowed, so any shift includes what the moments themselves do.", "The sites of O are numbered as the structure lists them, and a value without a site is the mean over its atoms.", "A positive shift is a higher binding energy than the reference's. The initial-state part is from the level's depth in the ground state, and the screening part is positive where the hole is screened less well than in the reference. Satellites, vibrations and surfaces are left out.", "The level's depth is from the crystal's own cell, and the screening part from two runs of the supercell with the same settings, with the hole and without. There the hole's atom is a species of its own, and the others may have softer PAW files.", "The reference was calculated at its measured structure.", "The remaining notes are on the crystal's structure and ground state.", "r²SCAN+U can choose the wrong magnetic order, or give one to a crystal that really has none.", "A U can give moments to a compound with one d electron that really has none, as it does the metal SrVO₃, and VO₂, whose ions really pair."], "caution": "Some of these results are doubtful; see the notes after them.", "structure": {"cell": {"a": 6.251, "b": 2.984, "c": 6.343}, "sites": [["V", "2e", 0.25, 0, 0.2241], ["V", "2f", 0.25, 0.5, 0.7272], ["O", "2e", 0.25, 0, 0.542], ["O", "2e", 0.25, 0, 0.9459], ["O", "4j", 0.0479, 0.5, 0.2467]], "relaxed_in": "r²SCAN+U (U = 1 eV on V)", "starting_structure": "a calculated one from the Materials Project"}, "values": {"binding_energy_from_the_fermi_level_eV": 528.85, "binding_energy_shift_eV": -1.15, "initial_state_part_eV": -1.46, "screening_part_eV": 0.32, "binding_energy_from_the_fermi_level_by_site_eV": {"O1": 528.78, "O2": 528.92, "O3": 528.86}, "binding_energy_shift_by_site_eV": {"O1": -1.22, "O2": -1.08, "O3": -1.14}, "initial_state_part_by_site_eV": {"O1": -1.51, "O2": -1.33, "O3": -1.51}, "screening_part_by_site_eV": {"O1": 0.29, "O2": 0.25, "O3": 0.36}, "counted_from": "the Fermi level", "reference_counted_from": "the Fermi level"}, "ground_state": {"method": "r²SCAN+U", "program": "our DFT code", "energy_above_hull_meV_per_atom": 8, "magnetic_order": "ferromagnetic"}, "notes_on_the_results": {"notes": ["A magnetic oxide or halide that has no gap here may be a false metal, whose orbitals can rearrange throughout the supercell once the hole lowers the symmetry, and so make the hole too cheap. A cell of 48 atoms gives the same cost within 0.1 eV, which shows no sign of such a rearrangement. It doesn't tell whether the real crystal has a gap.", "Its ground state has a gap, but any that it has in VASP's r²SCAN is too narrow to be told from none on this mesh, so it is treated as a metal.", "The remaining notes are on the crystal's structure and ground state.", "The crystal's relaxation began in space group P4_2/mnm with 6 atoms in the primitive cell, and didn't keep that symmetry.", "The crystal lies 8 meV per atom above another structure of this formula, one from our own calculations in space group P2_1/c."]}, "run_times": {"this_property": ["VASP, r²SCAN ground state with its core levels, 2 runs: 61 s (6 atoms, 1,408 k-points) and 3.2 h (24 atoms, 256 k-points, spin-polarised) on 16 vCPUs (AMD EPYC).", "VASP, r²SCAN ΔSCF core-level binding energy from a ground state and a core-hole run, 7 runs: from 15 min (48 atoms, 75 k-points) to 4.1 h (96 atoms, 32 k-points, spin-polarised) on 16 vCPUs, summing to 11 h.", "Together these used 228 vCPU-hours.", "Its runs, timed or not, include those on its reference."]}}